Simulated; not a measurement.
{"formula": "ReBrCl3", "space_group": "C2/m", "property": "a calculation that gave no result", "of": {"calculation": "a fit to the energies of spin orders", "settings": {"transition": "Néel"}}, "method": {"name": "a fit to the energies of spin orders, for the crystal as relaxed in r²SCAN+rVV10", "program": "The DFT code for the ground state"}, "notes": ["The remaining notes are on the crystal's structure and ground state.", "The crystal's structure is within 0.1 Å of space group Immm.", "Without a U, the gap in r²SCAN+rVV10 of a compound with moments on an open d shell can be several times too narrow.", "With spin–orbit coupling a gap in r²SCAN+rVV10 is usually too narrow, so it needn't be nearer the real one than the gap without.", "The magnetic orders were compared without spin–orbit coupling, which is strong on Re, and can change which is lowest.", "r²SCAN+rVV10 can choose the wrong magnetic order, or give one to a crystal that really has none."], "structure": {"cell": {"a": 12.011, "b": 6.563, "c": 7.945, "beta": 130.86}, "sites": [["Re", "4g", 0, 0.203, 0], ["Br", "4i", 0.3111, 0, 0.8162], ["Cl", "4i", 0.2121, 0, 0.2067], ["Cl", "8j", 0.0035, 0.2352, 0.2915]], "relaxed_in": "r²SCAN+rVV10", "starting_structure": "a calculated one, made by putting other elements into a structure from the Materials Project or the Crystallography Open Database and relaxing it with the learned potential PET-OMat"}, "ground_state": {"method": "r²SCAN+rVV10", "program": "dft", "energy_above_hull_meV_per_atom": 4, "magnetic_order": "antiferromagnetic"}, "notes_on_the_results": {"notes": ["The calculation in r²SCAN+rVV10 gave no ordering temperature. The couplings were to be fitted to the energies of collinear orders. 15 runs were made, in cells of up to 20 atoms, of which 10 are left out, for moments that changed their sizes or directions. The k-meshes have 24 to 45 points. That leaves too few to fix the couplings, so there are no values. Spins that turn over or change size with their order don't follow a Heisenberg model."]}, "run_times": {"this_calculation": ["r²SCAN+rVV10 single point, 21 runs (20 atoms, 24 k-points, spin-polarised): 5 to 31 s each on 16 vCPUs, summing to 4.1 min.", "r²SCAN+rVV10 single point, 3 runs (10 atoms, 45 k-points, spin-polarised): 7 to 20 s each on 4 vCPUs, summing to 42 s.", "Together these used 69 vCPU-minutes."]}}